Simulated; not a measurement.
{"formula": "La4Se5S", "space_group": "Immm", "property": "relaxed structure and formation energy", "method": {"name": "r²SCAN+rVV10", "program": "dft"}, "notes": ["A learned potential took the relaxation's first steps, and DFT finished it. No distortion of lower symmetry was looked for, except any that an order of spins or orbitals brings, so the crystal may be unstable against one.", "The hull is built from a list of measured and predicted phases of these elements, in the same method. Most of those were relaxed by a learned potential and then loosely by DFT, which in a few left the potential's cell as it was.", "A label such as La1 counts that element's sites, in the structure's order.", "The formation energy is relative to double hcp La, trigonal Se and orthorhombic S₈.", "Our list of phases has no other structure of this formula, so none was compared."], "caution": "Some of these results are doubtful; see the notes after them.", "values": {"formation_energy_eV_per_atom": -2.273, "energy_above_hull_meV_per_atom": 116, "cohesive_energy_eV_per_atom": 5.62, "band_gap_eV": 0.95, "gap_is_direct": false, "least_direct_gap_eV": 1.06, "density_g_per_cm3": 5.24, "volume_Å3_per_atom": 31.14, "magnetic_order": "none", "dimensions_of_bonding": 3, "is_polar": false, "nearest_neighbours_Å": {"La–Se": 2.93, "La–S": 2.96}, "neighbours": {"La1": "4 Se (2 at 2.93 and 2 at 2.98 Å) and 2 S at 2.96 Å [LaSe₄S₂ octahedron, angles 86 to 95°]", "La2": "6 Se (4 at 3.02 and 2 at 3.04 Å) and 1 S at 3.73 Å", "Se1": "4 La at 2.98 Å", "Se2": "4 La (1 at 2.93, 2 at 3.02 and 1 at 3.04 Å)", "S": "6 La (4 at 2.96 and 2 at 3.73 Å)"}, "lowest_mixture_of_other_formulas": [{"formula": "La2Se3", "space_group": "Pnma", "share_of_atoms": 0.75, "formation_energy_eV_per_atom": -2.356, "structure_is_by_analogy": true}, {"formula": "La2SeS2", "space_group": "Pnma", "share_of_atoms": 0.25, "formation_energy_eV_per_atom": -2.487, "structure_is_from": "our own calculations"}], "energy_above_that_mixture_meV_per_atom": 116}, "structure": {"cell": {"a": 4.348, "b": 8.082, "c": 17.725}, "sites": [["La", "4g", 0, 0.252, 0], ["La", "4i", 0, 0, 0.2894], ["Se", "2b", 0, 0.5, 0.5], ["Se", "8l", 0, 0.2596, 0.1653], ["S", "2c", 0.5, 0.5, 0]], "relaxed_in": "r²SCAN+rVV10", "before_relaxation": {"source": "a calculated one from the Alexandria database", "space_group": "Immm", "cell": {"a": 4.367, "b": 8.114, "c": 17.866}, "sites": [["La", "4g", 0, 0.2528, 0], ["La", "4i", 0, 0, 0.2886], ["Se", "2b", 0, 0.5, 0.5], ["Se", "8l", 0, 0.261, 0.1653], ["S", "2c", 0.5, 0.5, 0]]}}, "notes_on_the_results": {"notes": ["Through its 4 Se and 2 S, La1 shares edges with 8 La, and corners with 6 La (La–Se/S–La 135 to 180°). Through its 6 Se and 1 S, La2 shares edges with 10 La, and corners with 3 La.", "No moments survive from a start with parallel spins.", "The band gap is indirect, from a point near k = (0.22, 0, 0) to the zone-boundary point k = (0, 0, 1). The least direct gap lies at the zone-boundary point k = (0, 0, 1). Here k is in the reciprocal axes of the conventional cell.", "At its size, the gap in r²SCAN+rVV10 is typically 20 to 40% too narrow, by our tests, and can be under half the real one."], "on_the_method": {"known_error": "On compounds with a large volume per atom in our tests, it missed measured formation enthalpies by 0.06 eV per atom and volumes by 1.7% on average. Its competing phases and elements may have used any of our builds. Put on one zero, their energies agreed within 0.13 meV per atom in nine of ten, but about one magnetic run in fifty ended in another state."}}, "run_times": {"relaxation_and_ground_state": ["The learned potential PET-MAD, first guess at the structure, which DFT may not use (10 atoms): 17 s on 4 vCPUs (AMD EPYC).", "r²SCAN+rVV10 single point, 3 runs (10 atoms): from 15 s (36 k-points, spin-polarised) to 20 s (192 k-points) on 4 vCPUs (AMD EPYC), summing to 51 s.", "r²SCAN+rVV10 relaxation (10 atoms, 60 k-points, 5 steps): 8 s on 16 vCPUs (AMD EPYC).", "r²SCAN+rVV10 single point with band energies (10 atoms, 80 k-points, bands at 78 k-points): 10 s on 16 vCPUs (AMD EPYC).", "r²SCAN+rVV10 single point with band energies, 2 runs (10 atoms, 80 k-points): 16 s (bands at 22 k-points) and 16 s (bands at 11 k-points) on 4 vCPUs (AMD EPYC).", "Together these used 11 vCPU-minutes."]}}